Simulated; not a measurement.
{"subject": "β-Ga₂O₃ with Ge on 8.33% of the Ga sites (3.2×10²¹ cm⁻³)", "series": ["Dopants on 8.33% of the Ga sites of β-Ga₂O₃ (3.2×10²¹ cm⁻³)", "Ge on Ga in β-Ga₂O₃"], "host": {"name": "β-Ga₂O₃", "space_group": "C2/m", "conventional_vectors_ang": {"a": [12.256, 0.0, 0.005], "b": [0.0, 3.04, 0.0], "c": [-1.389, 0.0, 5.641]}, "about": "Its lattice was relaxed beforehand in our DFT code, with r²SCAN.", "conduction_edge_at": "Γ", "valence_edge_at": "a point 0.70 Å⁻¹ from Γ"}, "cell": {"about": "One neutral dopant in a periodic cell with the undoped lattice, so the dopants form an ordered array, all of them substitutional, with no pairs, clusters or compensating defects. It doesn't show whether so much can be dissolved, or how much of it would be active in a real sample. In particular, one neutral dopant can't form a negative DX centre by taking another's electron.", "formula": "Ga11O18Ge", "nearest_dopants_apart_ang": 5.8, "vectors_ang": [[-1.389, 0.0, 5.641], [6.128, 4.56, 0.002], [-6.128, 4.56, -0.002]]}, "structure": {"method": "r²SCAN in VASP 6.6.1 (our patched build), on a k-mesh of 4×4×4, shifted off Γ, with our own optimiser. PBEsol first relaxed 12 starts with no symmetry in a cell of 60 atoms: the dopant on each of the 2 distinct sites, and on the best one or two, with its neighbours moved out or in, with a bond broken in either of two ways, and shaken. r²SCAN then relaxed the lowest few there, each with the symmetry that it nearly had, and the best once more with no symmetry and a bond stretched. The lowest, and up to three others that might be lower at this concentration, were then relaxed in this cell. A form with less symmetry is taken only if it's lower by about 0.03 eV. In r²SCAN, a dopant whose valence differs from the replaced atom's began with a moment, and unless one is given lost it, or was lower without it. A hybrid's own relaxation, which wasn't run, might trap a carrier that this leaves free.", "site": "Ga 4i, beside 4 O", "point_group": "m", "keeps_the_site's_symmetry": true, "dopant's_move_ang": 0.05, "bonds_ang": ["O 1.806", "O 1.808", "O 1.808", "O 1.845"], "the_replaced_atom's_bonds_ang": ["O 1.836", "O 1.841", "O 1.841", "O 1.869"], "atoms_near_the_dopant_ang": ["Ge 0.000 0.000 0.000", "O 0.421 0.000 1.756", "O -1.021 1.465 -0.284", "O -1.021 -1.465 -0.284", "O 1.271 0.000 -1.337"], "other_forms": [{"energy_over_it_eV": 0.08, "site": "Ga 4i, beside 6 O", "point_group": "m", "keeps_the_site's_symmetry": true, "dopant's_move_ang": 0.01, "bonds_ang": ["O 1.893", "O 1.893", "O 1.906", "O 1.964", "O 2.012", "O 2.012"]}], "notes": ["Another site or form lies close, and the other methods might prefer it."]}, "lattice_strain": {"method": "r²SCAN in VASP 6.6.1 (our patched build): the doped cell's stress, less the undoped cell's and corrected for the plane waves' cutoff and the forces left on its atoms, over the host's stiffness. This is the strain that would free the cell, to first order, averaged over the dopant's orientations. It includes the free carriers' own effect. The bands below are at the undoped lattice, and the gap's further change is the undoped host's under this strain, in r²SCAN.", "known_error": "Against measured lattices, for 17 dopants in Si, Ge, diamond, GaAs, GaSb and two oxides, the median error in the strain over the dopants' density was 0.25 Å³, or 9%, with every sign right, which passed our check. In those oxides, Nb's in SrTiO₃ was 1% too large, and Sn's in In₂O₃ 37% too small. It has no layered host.", "mean_linear_strain_percent": 0.507, "by_axis_percent": {"along a": 0.7, "along b": 0.17, "normal to a and b": 0.653}, "linear_strain_over_the_dopants'_density_ang3": 1.6, "gap's_further_change_eV": -0.125}, "bands": {"method": "Each method is a self-consistent run in VASP 6.6.1 (our patched build) on the structure above, with a Gaussian smearing of 0.08 eV and no spin–orbit coupling. Our own script unfolds its orbitals by projecting them on the host's Bloch states. A doped cell's band edge is where most of the weight of the host's edge state has gone, so the dopant's own states may lie in the gap beyond it. Where the dopant splits degenerate states, an edge or valley is the mean of those that fold onto one k-point of the cell. Changes are from the same cell with no dopant, and an edge's own shift is against the mean potential at the cores of the host's atoms beyond the dopant's neighbours. A share on an atom is that of the weight within all the atoms' spheres. Carriers count as free where over half of their orbital (or 35%, if that gives a whole number of them) lies on the host's few states nearest the edge, or nearly all on its nearest dozen, and the edge itself holds some. Two filled orbitals that share one such state evenly count as one. The plane waves reach 430 eV, with the PAW files Ga_d_GW, Ge_d_GW and O_GW. The undoped host's Fermi surface for that many carriers comes from fine k-meshes of its primitive cell, in the same method, at 0 K, and gives the rigid bands' values. The unfolded band's shift and slope at one pair of k-points then give the values with the dopant, and those with the same carriers in a uniform background in its place. Those points lie away from the array's Bragg planes, on HSE06's surface for the nearest of 0.5, 1, 2 or 3 carriers in the cell. An ordered array also slows an orbital just by mixing in the host's states that it folds nearby, as a random alloy wouldn't. So the slope is divided by that which the same mixture of up to 14 of the nearest would have in the rigid bands. The Fermi level and the edges keep the array's repulsion between those states, except among nearly level ones, whose mean is taken. The optical mass is ne²/ε₀ωp², with ωp unscreened, so a measured plasma edge lies lower by about √ε∞. It has no enhancement by phonons. None of these functionals has the carriers' dynamical screening, which narrows a real doped crystal's gap, and only the hybrid has part of their exchange. The absorption edge is the lowest vertical transition that the carriers don't block, whether or not it's allowed, with no excitons or band tails. The band that holds no carriers is taken to shift as its edge does. The array folds host states near the conduction edge onto each other, and the dopant's self-consistent potential mixes them. The scattering potential is the root-mean-square matrix element between those that first become nearly level, about 1.74 eV from the edge and 0.87 Å⁻¹ apart, times the cell's volume. Where a second band is nearly level at the same wavevector, the mean includes the element with it too, which may be zero by symmetry. In the Born approximation the rate of scattering between them goes as its square. It isn't a mobility, and says nothing of scattering between other states. It's left out where the dopant mixes them strongly with further levels.", "known_error": "The masses missed our check against measured plasma energies: for 10 pairs of host and dopant, HSE06's median error was 32%, and the meta-GGAs' 19 to 34%. In HSE06, Mo in In₂O₃ got no mass, and counts as a miss. P in Ge was within 1%, Sn in In₂O₃ about 10% too light, C in GaAs 45% too heavy, and Nb in SrTiO₃ 65% too light. Two labs' masses for Al in ZnO themselves differ by a factor of 1.8. The rise of the absorption edge, or of the Fermi level over the valence edge, missed our check: for 10 donors in oxides and GaN, HSE06's was always above the measured one, by a median of 0.24 eV, or 82%, and the meta-GGAs' by 0.23 to 0.29 eV. It had the right order in 39 of the 41 pairs of one lab's samples that differ by over 0.05 eV. The gap's narrowing by carriers missed our check: for Si in β-Ga₂O₃ and Zn in GaAs, HSE06 gave only about 12% of that inferred from measurements, and the meta-GGAs about 5%. In our tests on F in ZnO and Al in Si, a cutoff of 620 eV with finer grids moved the meta-GGAs' change of gap, Fermi level and mass by at most 1%. For Al in 54 atoms of Si, a finer k-mesh moved HSE06's by 3%, 1% and under 1%. The array's shape matters. For 147 dopants in two shapes of cell, scaled to one concentration, r²SCAN's change of gap differed by a median of 0.012 eV (28% of it), and for one in ten by over 0.04 eV, or more than its own size. Between two shapes of cell, for 120 donors and acceptors in r²SCAN, the dopant's effect on the Fermi level differed by a median of 0.006 eV (2% of its depth), and for one in ten by over 0.04 eV (9%). Its effect on the mass differed by under 4% of the mass for nine in ten.", "HSE06, a screened hybrid": {"k_mesh": "3×3×3, through Γ", "spin": "It was run without spin.", "outcome": "Each dopant gives 1 free electron to the host's conduction band, or 3.2×10²¹ cm⁻³.", "undoped_gap_eV": 4.151, "gap_change_eV": -0.547, "conduction_edge": {"shift_eV": -0.647, "weight_kept_percent": 93, "on_the_dopant_percent": 12.0}, "valence_edge": {"shift_eV": -0.1, "weight_kept_percent": 95, "on_the_dopant_percent": 0.1}, "free_electrons": {"with_the_dopant": {"fermi_level_above_the_conduction_edge_eV": 1.979, "fermi_level_above_the_valence_edge_eV": 5.583, "absorption_edge's_rise_eV": 1.454, "optical_mass_in_electron_masses": 0.513, "unscreened_plasma_energy_eV": 2.92}, "undoped_in_a_uniform_background": {"gap_change_eV": -0.297, "fermi_level_above_the_conduction_edge_eV": 2.039, "absorption_edge's_rise_eV": 1.765, "optical_mass_in_electron_masses": 0.538, "unscreened_plasma_energy_eV": 2.85}, "undoped_with_rigid_bands": {"fermi_level_above_the_conduction_edge_eV": 1.933, "absorption_edge's_rise_eV": 1.955, "optical_mass_in_electron_masses": 0.563, "optical_mass_by_axis": {"along a": 0.589, "along b": 0.556, "normal to a and b": 0.545}, "unscreened_plasma_energy_eV": 2.79, "states_at_the_fermi_level_per_eV_cm3": 3.4e+21}}, "band_at_the_fermi_surface": {"slope_over_the_undoped_band's": 1.1, "with_only_the_seven_nearest_put_down_to_the_array": 1.08, "with_the_array's_own_slowing": 0.94, "weight_kept_percent": 82, "on_the_dopant_percent": 15.0, "mostly_in_its_shell": "s", "on_the_replaced_atom_when_undoped_percent": 3.6}, "scattering_potential_for_electrons_eV_ang3": 130.0, "notes": ["The dopant's effect on the Fermi level's depth is uncertain. Against the uniform background it's -0.06 eV by the sampled k-points, but -0.10 eV by the two cells' own k-meshes, of a depth of 1.98 eV."]}, "r²SCAN, a meta-GGA": {"k_mesh": "6×6×6, shifted off Γ", "spin": "It was run without spin.", "outcome": "Each dopant gives 1 free electron to the host's conduction band, or 3.2×10²¹ cm⁻³.", "undoped_gap_eV": 2.965, "gap_change_eV": -0.292, "conduction_edge": {"shift_eV": -0.388, "weight_kept_percent": 94, "on_the_dopant_percent": 11.0}, "valence_edge": {"shift_eV": -0.097, "weight_kept_percent": 95, "on_the_dopant_percent": 0.2}, "free_electrons": {"with_the_dopant": {"fermi_level_above_the_conduction_edge_eV": 1.845, "fermi_level_above_the_valence_edge_eV": 4.518, "absorption_edge's_rise_eV": 1.564, "optical_mass_in_electron_masses": 0.57, "unscreened_plasma_energy_eV": 2.77}, "undoped_in_a_uniform_background": {"gap_change_eV": -0.043, "fermi_level_above_the_conduction_edge_eV": 1.909, "absorption_edge's_rise_eV": 1.877, "optical_mass_in_electron_masses": 0.59, "unscreened_plasma_energy_eV": 2.72}, "undoped_with_rigid_bands": {"fermi_level_above_the_conduction_edge_eV": 1.895, "absorption_edge's_rise_eV": 1.907, "optical_mass_in_electron_masses": 0.592, "optical_mass_by_axis": {"along a": 0.623, "along b": 0.583, "normal to a and b": 0.573}, "unscreened_plasma_energy_eV": 2.72, "states_at_the_fermi_level_per_eV_cm3": 3.6e+21}, "rigid_bands'_change_with_spin_orbit_coupling": {"fermi_level's_depth_eV": 0.0, "optical_mass_percent": 0}}, "band_at_the_fermi_surface": {"slope_over_the_undoped_band's": 1.04, "with_only_the_seven_nearest_put_down_to_the_array": 1.02, "with_the_array's_own_slowing": 0.9, "weight_kept_percent": 82, "on_the_dopant_percent": 14.0, "mostly_in_its_shell": "s", "on_the_replaced_atom_when_undoped_percent": 3.6}, "scattering_potential_for_electrons_eV_ang3": 100.0, "notes": ["The dopant's effect on the Fermi level's depth is uncertain. Against the uniform background it's -0.06 eV by the sampled k-points, but -0.21 eV by the two cells' own k-meshes, of a depth of 1.84 eV."]}, "TASK, a meta-GGA made for band gaps": {"k_mesh": "6×6×6, shifted off Γ", "spin": "It was run without spin.", "outcome": "Each dopant gives 1 free electron to the host's conduction band, or 3.2×10²¹ cm⁻³.", "undoped_gap_eV": 4.06, "gap_change_eV": -0.4, "conduction_edge": {"shift_eV": -0.493, "weight_kept_percent": 91, "on_the_dopant_percent": 13.0, "split_between": [{"shift_eV": -0.493, "weight_percent": 91}, {"shift_eV": 1.879, "weight_percent": 8}]}, "valence_edge": {"shift_eV": -0.092, "weight_kept_percent": 96, "on_the_dopant_percent": 0.2}, "free_electrons": {"with_the_dopant": {"fermi_level_above_the_conduction_edge_eV": 1.737, "fermi_level_above_the_valence_edge_eV": 5.396, "absorption_edge's_rise_eV": 1.341, "optical_mass_in_electron_masses": 0.564, "unscreened_plasma_energy_eV": 2.78}, "undoped_in_a_uniform_background": {"gap_change_eV": -0.112, "fermi_level_above_the_conduction_edge_eV": 1.837, "absorption_edge's_rise_eV": 1.73, "optical_mass_in_electron_masses": 0.592, "unscreened_plasma_energy_eV": 2.72}, "undoped_with_rigid_bands": {"fermi_level_above_the_conduction_edge_eV": 1.813, "absorption_edge's_rise_eV": 1.818, "optical_mass_in_electron_masses": 0.596, "optical_mass_by_axis": {"along a": 0.646, "along b": 0.576, "normal to a and b": 0.571}, "unscreened_plasma_energy_eV": 2.71, "states_at_the_fermi_level_per_eV_cm3": 3.6e+21}}, "band_at_the_fermi_surface": {"slope_over_the_undoped_band's": 1.06, "with_only_the_seven_nearest_put_down_to_the_array": 1.03, "with_the_array's_own_slowing": 0.85, "weight_kept_percent": 75, "on_the_dopant_percent": 18.0, "mostly_in_its_shell": "s", "on_the_replaced_atom_when_undoped_percent": 4.0}, "scattering_potential_for_electrons_eV_ang3": 130.0, "notes": ["The dopant's effect on the Fermi level's depth is uncertain. Against the uniform background it's -0.10 eV by the sampled k-points, but -0.29 eV by the two cells' own k-meshes, of a depth of 1.74 eV."]}, "LAK, a meta-GGA made for gaps and bonding": {"k_mesh": "6×6×6, shifted off Γ", "spin": "It was run without spin.", "outcome": "Each dopant gives 1 free electron to the host's conduction band, or 3.2×10²¹ cm⁻³.", "undoped_gap_eV": 3.246, "gap_change_eV": -0.284, "conduction_edge": {"shift_eV": -0.38, "weight_kept_percent": 94, "on_the_dopant_percent": 11.0}, "valence_edge": {"shift_eV": -0.097, "weight_kept_percent": 95, "on_the_dopant_percent": 0.1}, "free_electrons": {"with_the_dopant": {"fermi_level_above_the_conduction_edge_eV": 1.828, "fermi_level_above_the_valence_edge_eV": 4.791, "absorption_edge's_rise_eV": 1.554, "optical_mass_in_electron_masses": 0.564, "unscreened_plasma_energy_eV": 2.78}, "undoped_in_a_uniform_background": {"gap_change_eV": -0.023, "fermi_level_above_the_conduction_edge_eV": 1.889, "absorption_edge's_rise_eV": 1.876, "optical_mass_in_electron_masses": 0.584, "unscreened_plasma_energy_eV": 2.74}, "undoped_with_rigid_bands": {"fermi_level_above_the_conduction_edge_eV": 1.88, "absorption_edge's_rise_eV": 1.889, "optical_mass_in_electron_masses": 0.585, "optical_mass_by_axis": {"along a": 0.612, "along b": 0.577, "normal to a and b": 0.569}, "unscreened_plasma_energy_eV": 2.73, "states_at_the_fermi_level_per_eV_cm3": 3.6e+21}}, "band_at_the_fermi_surface": {"slope_over_the_undoped_band's": 1.04, "with_only_the_seven_nearest_put_down_to_the_array": 1.02, "with_the_array's_own_slowing": 0.9, "weight_kept_percent": 82, "on_the_dopant_percent": 15.0, "mostly_in_its_shell": "s", "on_the_replaced_atom_when_undoped_percent": 3.8}, "scattering_potential_for_electrons_eV_ang3": 100.0, "notes": ["The dopant's effect on the Fermi level's depth is uncertain. Against the uniform background it's -0.06 eV by the sampled k-points, but -0.20 eV by the two cells' own k-meshes, of a depth of 1.83 eV."]}, "agreement": "The methods agree on the number of free carriers. At the undoped lattice the gap narrows in HSE06, r²SCAN, TASK and LAK. Against the rigid bands', the optical mass falls in HSE06, and changes by no more than 8% in r²SCAN, TASK and LAK. That difference may be due to the correction for the array, rather than to the functionals."}, "repeat_in_a_second_code": {"method": "This case was drawn to be run in PBEsol in both VASP and Quantum ESPRESSO 7.5 (PseudoDojo's norm-conserving potentials, at 90 Ry), on the same structure and k-points. That tests the programs and potentials, and not the functional or our unfolding, since both take VASP's weights. Nor are these strains predictions, as the atoms aren't at rest in PBEsol.", "gap_change_eV": {"VASP": -0.255, "Quantum ESPRESSO": -0.253, "difference_percent": 1}, "conduction_band's_slope_over_the_undoped_one's": {"VASP": 1.034, "Quantum ESPRESSO": 1.033, "difference_percent": 0}, "scattering_potential_for_electrons_eV_ang3": {"VASP": 93, "Quantum ESPRESSO": 93, "difference_percent": 0}, "linear_strain_over_the_dopants'_density_ang3": {"VASP": 1.55, "Quantum ESPRESSO": 1.58, "difference_percent": 2}}, "run_times": ["PBEsol bands of the doped cell in Quantum ESPRESSO (30 atoms): 244 s on 32 vCPUs (AMD EPYC).", "PBEsol bands of the undoped cell in Quantum ESPRESSO (30 atoms): 156 s on 32 vCPUs (AMD EPYC)."]}